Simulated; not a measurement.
{"formula": "Ni3Sn4", "space_group": "C2/m", "property": "dilute substitutional solute", "of": {"solute": "Rh"}, "method": {"name": "r²SCAN supercell, relaxed in a fixed cell and corrected for its strain", "program": "dft", "known_error": "In pure non-magnetic metals, plain r²SCAN missed 22 measured heats of solution by 0.13 eV on average and up to 0.5, 32 changes of volume by 0.6 Å³ and up to 3.8, with transition metals' the worst, and 18 bindings with a vacancy by 0.07 eV and up to 0.2, and all three heats at saturation were 0.3 to 0.7 eV too high; no compound was checked."}, "notes": ["One atom of Rh took the place of one of Ni or Sn in a supercell of 56 atoms that repeats every 9.6 Å, and the atoms were relaxed in the fixed cell. Each of four unlike sites was calculated.", "No site between the atoms was calculated. Each relaxation kept its starting symmetry, so a lower form with less would have been missed. Zero-point motion and the entropy of vibrations are left out.", "An element's sites are numbered in the order in which the structure lists them.", "The values leave out spin–orbit coupling.", "The remaining notes are on the crystal's structure and ground state.", "r²SCAN puts grey tin, the reference for Sn, about 0.1 eV per atom too far below white tin, the metal (against the real difference in Mehl et al., arXiv:2010.07168). So a metal's formation energy can be about 0.1 eV too high for each Sn atom, as our fit to measured intermetallics also finds, with a wide scatter. That changes its energy above the hull only where elemental Sn is a competing phase."], "structure": {"cell": {"a": 12.181, "b": 4.06, "c": 5.2, "beta": 105.09}, "sites": [["Ni", "2a", 0, 0, 0], ["Ni", "4i", 0.2154, 0, 0.3362], ["Sn", "4i", 0.1722, 0, 0.8126], ["Sn", "4i", 0.4274, 0, 0.6864]], "relaxed_in": "r²SCAN", "starting_structure": "a measured one from the Crystallography Open Database"}, "values": {"replaces": "Ni", "site": ["Ni", "2a", 0, 0, 0], "heat_of_solution_from_its_element_eV": -1.0, "chemical_potential_of_the_replaced_atom_for_that_heat_from_its_element_eV": -0.42, "heat_of_solution_at_saturation_eV": 0.23, "change_of_volume_Å3_per_solute_atom": 5.2}, "ground_state": {"method": "r²SCAN", "program": "dft", "energy_above_hull_meV_per_atom": 7, "magnetic_order": "none"}, "notes_on_the_results": {"notes": ["Its heat of solution on Ni1 is −1.00 eV, counted from fcc Rh (space group Fm-3m), so dissolving it gives off heat. That is for the growth of the host that favours the solute most, with a chemical potential, counted from the element at 0 K, of −0.42 eV for Ni, in equilibrium with elemental Sn. It would be −0.98 eV on Ni2, 0.93 eV on Sn2 and 1.02 eV on Sn1, in the growth that favours each. At saturation the heat on Ni1 is 0.23 eV, with chemical potentials, counted from the elements at 0 K, of −1.23 eV for Rh and −0.42 eV for Ni, in equilibrium with solid NiSn and solid NiRhSn₄ from Alexandria. That heat depends on how stable solid NiRhSn₄ really is, for which only a predicted structure was used. The higher that is, the less dissolves.", "Relaxing moves the nearest atoms: 6 Sn by 0.05 Å outwards on average; 2 Ni by 0.06 Å outwards on average. By the cell's stress and the host's bulk modulus, each atom of Rh would swell the crystal by 5.2 Å³, or 29% of a mean atom's volume. The Rh has next to no moment."]}, "run_times": {"this_property": ["Choice of a supercell: 3 s on 16 vCPUs (AMD EPYC).", "r²SCAN single point, 11 runs: from 24 s (7 atoms, 1,440 k-points) to 4.7 min (56 atoms, 180 k-points) on 16 vCPUs (AMD EPYC), summing to 24 min.", "r²SCAN relaxation in a fixed cell, 8 runs (56 atoms, 18 k-points): from 36 s to 97 s (both of those: 4 steps) on 16 vCPUs, summing to 8.8 min.", "Together these used 8.7 vCPU-hours.", "Its runs, timed or not, include those on the perfect crystal, but not any shared ones behind its elements' energies and its competing phases."]}}